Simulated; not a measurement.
{"formula": "Ag6Br5Cl", "space_group": "P3m1", "property": "band gap", "method": {"name": "HSE06, without phonons or spin–orbit coupling, but for the values that name the coupling", "program": "dft", "known_error": "In our tests on 80 compounds of Cu or Ag, HSE06 missed the measured gap by 0.35 eV on average, and was usually too narrow."}, "caution": "The crystal's structure or ground state is in some doubt; see the notes after the results.", "values": {"band_gap_eV": 2.39, "gap_type": "direct", "valence_top_at": "Γ", "conduction_bottom_at": "Γ", "least_direct_gap_eV": 2.39, "band_gap_with_spin_orbit_eV": 2.32}, "structure": {"cell": {"a": 4.306, "c": 19.856}, "sites": [["Ag", "1a", 0, 0, 0], ["Ag", "1a", 0, 0, 0.3166], ["Ag", "1a", 0, 0, 0.6553], ["Ag", "1b", "1/3", "2/3", 0.5716], ["Ag", "1b", "1/3", "2/3", 0.9082], ["Ag", "1c", "2/3", "1/3", 0.2327], ["Br", "1a", 0, 0, 0.1768], ["Br", "1a", 0, 0, 0.5155], ["Br", "1a", 0, 0, 0.8567], ["Br", "1b", "1/3", "2/3", 0.7112], ["Br", "1c", "2/3", "1/3", 0.3723], ["Cl", "1b", "1/3", "2/3", 0.0417]], "relaxed_in": "r²SCAN+rVV10", "starting_structure": "a calculated one, made by putting other elements into a structure from the Materials Project or the Crystallography Open Database and relaxing it with the learned potential PET-OMat"}, "ground_state": {"method": "r²SCAN+rVV10", "program": "dft", "energy_above_hull_meV_per_atom": 77, "band_gap_eV": 1.48, "magnetic_order": "none"}, "notes_on_the_results": {"notes": ["The gap with spin–orbit coupling is HSE06's, less the 0.07 eV that the coupling takes from the gap in r²SCAN on this structure.", "The remaining notes are on the crystal's structure and ground state.", "The crystal's relaxation moved far from the starting structure.", "Another structure of this formula, one from Alexandria in space group C2/m, lies 76 meV per atom below the crystal."]}, "run_times": {"this_property": ["HSE06 single point with band energies (12 atoms, 98 k-points, bands at 4 k-points): 3.0 min on 16 vCPUs (Intel Xeon).", "r²SCAN single point, 2 runs (12 atoms): 16 s (36 k-points) and 44 s (162 k-points) on 4 vCPUs (Intel Xeon).", "r²SCAN single point with band energies, 2 runs (12 atoms, 36 k-points): 19 s (bands at 6 k-points) and 49 s (bands at 50 k-points) on 4 vCPUs (Intel Xeon).", "r²SCAN+SOC single point with band energies (12 atoms, 36 k-points, with a search for the band edges over many further k-points): 47 s on 16 vCPUs (Intel Xeon).", "Together these used 69 vCPU-minutes.", "Of these, the runs added for a study of the band edges with spin–orbit coupling (methods run: r²SCAN, r²SCAN+SOC) used 21 vCPU-minutes.", "A calculation may also rest on runs that weren't added for it."]}}